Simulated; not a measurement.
{"formula": "BP", "crystal": "BP", "space_group": "F-43m", "property": "how much a point defect lowers the lattice thermal conductivity", "of": {"defect": "Na on B's site", "site": "4a (0, 0, 0)", "charge": 0, "unpaired_electrons": 0, "masses_amu": {"Na": 23.0, "B": 10.8}, "1e20_per_cm3_as_percent_of_the_atoms": 0.12}, "method": {"programs": "VASP 6.6.1, with our own scripts for the relaxations and force constants", "steps": ["The defect's spin and starting structure were taken from a separate search of ours in VASP, among several structures.", "The aim was to relax it in r²SCAN in supercells of 64 and 216 sites, and in HSE06 and PBEsol in 64, and to take its force constants from moving the nearby atoms by ±0.02 Å, for its scattering of phonons. The runs have a cutoff of 420 eV and one k-point, away from Γ, but for r²SCAN's relaxation in the small supercell, which has 4 symmetric ones."], "sites_in_the_supercells": {"small": 64, "large": 216}}, "no_result": "Relaxed in r²SCAN, in the small supercell with 4 symmetric k-points, its highest filled level lies only 0.05 eV below the lowest empty one of that spin. Its vibrations would then mix those levels, which force constants don't describe.", "structure": {"host": {"cell_in_Å": {"r²SCAN": {"a": 4.532}, "HSE06": {"a": 4.516}, "PBEsol": {"a": 4.521}}, "sites_in_r²SCAN": [["B", "4a", 0.0, 0.0, 0.0], ["P", "4c", 0.25, 0.25, 0.25]], "starting_structure": "a measured one from the Crystallography Open Database"}}, "run_times": ["r²SCAN relaxation in VASP, 3 runs (64 atoms): 164 to 1,520 s each on 32 vCPUs (AMD EPYC)."]}